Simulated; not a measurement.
{"formula": "RbCu2F4", "space_group": "C2/c", "property": "relaxed structure and formation energy", "method": {"name": "r²SCAN+U (U = 3 eV on Cu)", "program": "dft", "known_error": "On oxides, oxysalts and halides of mono- and divalent Cu in our tests, each left out of the fit of its elements' energies, it missed measured formation enthalpies by 0.02 eV per atom on average. Its competing phases and elements may have used any of our builds. Put on one zero, their energies agreed within 0.13 meV per atom in nine of ten, but about one magnetic run in fifty ended in another state."}, "notes": ["A learned potential took the relaxation's first steps, and DFT finished it. No distortion of lower symmetry was looked for, except any that an order of spins or orbitals brings, so the crystal may be unstable against one.", "The hull is built from a list of measured and predicted phases of these elements, in the same method. Most of those were relaxed by a learned potential and then loosely by DFT, which in a few left the potential's cell as it was.", "The energies of the metals with a U, and of O₂, F₂ and Cl₂, each have a shift that is fitted to measured formation enthalpies.", "A label such as Cu1 counts that element's sites, in the structure's order.", "The formation energy is relative to bcc Rb, Cu's fitted energy and F₂'s fitted energy.", "Its gap is called direct or indirect in the zone of the magnetic cell, which is twice as large as the crystal's primitive cell and folds its bands.", "In our tests on five chlorides and bromides, the gap in r²SCAN with a U was up to 1.5 eV too narrow. We have tested no fluoride, whose gap may be several eV too narrow.", "r²SCAN+U can choose the wrong magnetic order, or give one to a crystal that really has none.", "With a U, an order of the d orbitals can distort a crystal far more than it really does."], "caution": "Some of these results are doubtful; see the notes after them.", "structure": {"cell": {"a": 8.412, "b": 10.643, "c": 6.002, "beta": 128.3}, "sites": [["Rb", "4e", 0, 0.377, 0.25], ["Cu", "4a", 0, 0, 0], ["Cu", "4c", 0.25, 0.25, 0], ["F", "8f", 0.121, 0.1792, 0.6341], ["F", "8f", 0.2277, 0.4117, 0.8497]], "relaxed_in": "r²SCAN+U (U = 3 eV on Cu)", "before_relaxation": {"source": "a calculated one from the Alexandria database", "space_group": "I4_1/a", "origin_choice": 2, "cell": {"a": 6.529, "c": 10.583}, "sites": [["Rb", "4a", 0, 0.25, 0.125], ["Cu", "8d", 0, 0, 0.5], ["F", "16f", 0.1403, 0.0024, 0.3332]]}}, "values": {"formation_energy_eV_per_atom": -2.011, "energy_above_hull_meV_per_atom": 110, "band_gap_eV": 0.69, "gap_is_direct": true, "least_direct_gap_eV": 0.69, "density_g_per_cm3": 4.55, "volume_Å3_per_atom": 15.06, "magnetic_order": "antiferromagnetic", "kind_of_order_is_decided_in_this_method": false, "net_moment_μB_per_formula_unit": 0.0, "dimensions_of_bonding": 3, "is_polar": false, "nearest_neighbours_Å": {"Cu–F": 1.9, "Rb–F": 2.77}, "neighbours": {"Rb": "8 F (2 at 2.77, 2 at 2.81 and 4 at 2.87 Å)", "Cu1": "4 F (2 at 2.08 and 2 at 2.09 Å) [CuF₄ square, angles 84 to 96°]", "Cu2": "4 F at 1.90 Å [CuF₄ square]", "F1": "2 Cu at 1.90 and 2.08 Å (127° apart) and 2 Rb at 2.81 and 2.87 Å", "F2": "2 Cu at 1.90 and 2.09 Å (116° apart) and 2 Rb at 2.77 and 2.87 Å"}, "shortest_distances_of_other_pairs_Å": {"Cu–Cu": 3.0, "Rb–Cu": 3.52, "Rb–Rb": 3.98}, "lowest_mixture_of_other_formulas": [{"formula": "RbCuF3", "space_group": "I4/mcm", "share_of_atoms": 0.714, "formation_energy_eV_per_atom": -2.406, "structure_is_from": "the Materials Project"}, {"formula": "CuF2", "space_group": "P2_1/c", "share_of_atoms": 0.214, "formation_energy_eV_per_atom": -1.878, "structure_is_from": "the Materials Project"}, {"formula": "Cu", "share_of_atoms": 0.071}], "energy_above_that_mixture_meV_per_atom": 110}, "notes_on_the_results": {"notes": ["The crystal's relaxation began in space group I4_1/a with 14 atoms in the primitive cell, and didn't keep that symmetry.", "Through its 4 F, each Cu shares corners with 4 Cu (Cu–F–Cu 116 to 127°). That count leaves out Rb.", "Another structure of this formula, one from Alexandria in space group I4_1/a, lies 10 meV per atom above the crystal.", "The lowest calculated mixture of competing phases rests on the fitted energy of Cu, with which that metal's compounds are usually off by 0.1 eV for each of its atoms, and seldom by over 0.3. Alloys and other metal-rich compounds of Cu are left out in r²SCAN+U, and one of them might lower the mixture.", "The magnetic order is undecided, since a start with parallel spins from this structure ends lower.", "Against the structure on which the magnetic orders were first compared, the lowest one's relaxation strains the crystal by up to 9.5% and shifts atoms by up to 0.18 Å.", "Relaxed from the crystal's structure, a start with parallel spins ends as low or lower, so the magnetic order is in doubt.", "Occupations of the d shells' natural orbitals, out of 1 for each spin, with U = 3 eV on Cu: Cu2, majority 1.00 × 2, 0.99 × 2, 0.98 and minority 1.00 × 3, 0.98, 0.31; Cu1, majority 1.00 × 3, 0.99, 0.96 and minority 1.00 × 3, 0.96, 0.95.", "The electrons with a U may settle in several states, and this is the lowest that a search found in this cell. The orbitals with a U have less symmetry than the starting structure, and the atoms were free to follow."]}, "run_times": {"relaxation_and_ground_state": ["The learned potential PET-MAD, first guess at the structure, which DFT may not use (14 atoms): 11 s on 4 vCPUs (Intel Xeon).", "r²SCAN+U single point, 12 runs: from 12 s (14 atoms, 5×5×5 k-mesh, light settings) to 48 s (14 atoms, 90 k-points, spin-polarised, light settings) on 4 vCPUs (Intel Xeon), summing to 5.6 min.", "r²SCAN+U single point, 28 runs (spin-polarised): from 10 s (14 atoms, 5×5×5 k-mesh, light settings) to 2.4 min (28 atoms, 216 k-points) on 16 vCPUs, summing to 17 min.", "r²SCAN+U search for the lowest filling of the orbitals, 4 runs (spin-polarised, light settings): from 58 s to 5.3 min (both of those: 28 atoms, 8 k-points) on 4 vCPUs (Intel Xeon), summing to 9.2 min.", "r²SCAN+U relaxation, 8 runs (spin-polarised): from 18 s (14 atoms, 200 k-points, 6 steps) to 3.7 min (28 atoms, 96 k-points, 16 steps) on 16 vCPUs (Intel Xeon), summing to 14 min.", "r²SCAN+U single point with band energies, 2 runs (28 atoms, 216 k-points, spin-polarised): 88 s (bands at 17 k-points) and 2.8 min (bands at 90 k-points) on 16 vCPUs.", "Together these used 10 vCPU-hours."]}}